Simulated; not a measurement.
{"stack_from_the_bottom_up": "Mo-terminated Mo3Si(001) | about 7.5 O atoms per nm² | Mo2Si-terminated Mo3Si(001)", "subject": "The electrical resistance and the adhesion of a join that holds foreign atoms, such as an etch, a precursor or the air leaves, as at the floor of a via in a chip's wiring.", "series": ["Conductors on both sides of about 7.5 O atoms per nm² (what changes is the conductor)", "O between two crystals of Mo-terminated Mo3Si(001) (what changes is its amount)", "About 7.5 foreign atoms per nm² between two crystals of Mo-terminated Mo3Si(001) (what changes is their element)"], "method": {"structure": "Plane-wave PAW r²SCAN in our DFT code, at 0 K, with a smooth cutoff centred on 540 eV and no spin–orbit coupling. The slab has 113 atoms and 72 Å², with vacuum beyond it and a dipole correction. Its crystals share one plane lattice, at which each bulk was relaxed along the normal. Each lead's outer planes keep that bulk's spacing, and the upper ones move as one block. The rest was relaxed with 12 k-points in the plane and 0.2 eV of Gaussian smearing, without spin.", "search": "The learned potentials PET-MAD-XS and PET-MAD proposed forms, in 1,080 relaxations and short anneals. Those varied each crystal's translation and twin, the foreign atoms' places, those of a compound's unlike atoms, and the number of each lead's atoms at its face (by whole formula units), which come from or go to its bulk. 4 of 4 independent searches ended within 0.01 J/m² of PET-MAD's lowest. r²SCAN relaxed 13 forms, and the lowest that kept both leads' crystals whole is given, whose start PET-MAD had put 0.02 J/m² over its own. The faces, their orientation and the repeat were chosen, and the foreign atoms were kept at the join and from forming a gas's molecules, so their loss wasn't tried.", "resistance": "Landauer transmission at zero bias between two semi-infinite perfect crystals, from plane-wave PAW DFT in our DFT code, in r²SCAN, PBEsol and LAK (the meta-GGA of Lebeda, Aschebrock and Kümmel), all on one structure. The junction's potential comes from a slab of 245 atoms, with about 15 Å or more of each crystal, k-points that span 38 Å or more, a Gaussian smearing of 0.1 eV and no search for lower electronic states. Each crystal's potential comes from a bulk run of its own. The plane waves fade out smoothly around 540 eV in r²SCAN, 510 eV in PBEsol and 570 eV in LAK. The conductance per area, G, is averaged over the electrons' energies at 300 K, with the atoms at rest, and is summed over 72 inequivalent k-points in r²SCAN, on a fixed mesh of 14×10. With G₁ and G₂ the perfect crystals' ballistic conductances, the specific resistance is 1/G − (1/G₁ + 1/G₂)/2, a formula that takes the arriving electrons' directions to be randomised. 1 fΩ m² is 10⁻¹⁵ Ω m².", "adhesion": "The work of separation is the least that was found for a cut at the join, with the foreign atoms free to take any place on either face, so a fast crack may need more. The leads' atoms only relax after each such move, though that can rebuild a face. None comes from or goes to the bulk on parting, so the faces keep any vacancies of the join. The potentials relaxed 1,185 partings, and r²SCAN their best 5. Those came from two independent searches, whose works differed by 0.05 J/m² (2.1%). They tried other places for the foreign atoms only in cuts that ran among them or within about a plane of the nearest, though then from any depth, and only relaxed the other cuts. Each half keeps the stack's plane lattice, and was shaken and relaxed by r²SCAN, with no other search for reconstructions. The energies are single points with 24 k-points and 0.15 eV of smearing, extrapolated to none, each with a search for lower electronic states, which tries other magnetic orders in r²SCAN only. PBEsol and RPBE use r²SCAN's structures, scaled evenly to their own mean volume of the two leads."}, "checks_and_errors": {"resistance": "This method missed its lab check. On sharp joins of 27 pairs of elemental metals, the main method differed from the resistances measured in cold, mostly sputtered multilayers by a factor of 1.8 on average, with 16 too high, and several off by over threefold. A magnet counted by a quarter of the sum of its two spins' resistances. Without the 4 pairs that mix most in those samples the mean factor was 1.6. Where two pairs' measurements differ by over 75%, it ordered them rightly 83% of the time. Through a layer of h-BN it was many orders of magnitude under the one measurement, whose transferred sheet may not have been in clean contact. We found no usable measurement for a conducting liner, a residue or a compound's join. As a second code, SIESTA with TBtrans repeated 88 of our smaller junctions in PBEsol, on the same structures and by the same formula. Of those, 53 had a liner or residue, and 81 were drawn at random. It gave no result on 2 more. It hadn't finished 2 more. Our DFT code's whole resistance differed from SIESTA's by a median 1.9%, and by at most 17%.", "adhesion": "Works of adhesion missed our lab check, on 12 similar pairs, nearly all with Cu. Clean cells at 0 K differed from the measurements, most of which were made hot, by 99% of their size on average (10 too high).", "our_tests_of_these_stacks": "In 12 stacks, longer leads with refined k-points moved the resistance by under 4%, but by 9% through graphene. In eight, denser k-points moved the work by under 1%. The structure is far less sure. Nearly tied forms have differed twofold in resistance. In ten such joins a repeat of 1.6 to 2 times the area, with nearly the same amount, changed the resistance by a median 11% and by up to 33%. It changed the work by a median 11% and by up to 43%, except that the weakest join's doubled. Those changes include any misses of the searches. In 12 drawn at random, a search of twice the effort from another seed ended over 0.01 J/m² lower twice and higher twice, by up to 0.09 J/m² (about 4% of a typical work). ", "limits": "A join with foreign atoms is in the lowest form that was found with the conductors' faces free to rearrange, and not as a process would leave it. Leads of one conductor are aligned or twinned, so their clean join has no ordinary grain boundary and little or no resistance, whereas two conductors' has its own. The repeat is too small for wide islands. Semilocal functionals can make an oxide or a halide conduct too well."}, "layers_in_r²SCAN": {"lower Mo3Si": {"crystal": "A15", "surface_cells": 3, "principal_strains_in_the_plane_percent": [0.0, 0.0], "strain_along_the_normal_percent": 0.0}, "O": {"atoms": {"O": 5}, "atoms_per_nm2": 7.0, "range_of_their_heights_A": 1.2}, "upper Mo3Si": {"crystal": "A15", "surface_cells": 3, "principal_strains_in_the_plane_percent": [0.0, 0.0], "strain_along_the_normal_percent": 0.0, "least_angle_between_its_closest_rows_and_those_of_the_crystal_below_deg": 0}, "the_conductor's_atoms_at_the_join_beyond_two_perfect_faces": 0}, "resistance": {"by_method": {"r²SCAN": {"specific_resistance_fOhm_m2": 1.51, "conductance_per_fOhm_m2": 0.3628, "perfect_crystal's_ballistic_conductance_per_fOhm_m2": 0.805, "percent_of_channels_reflected": 55.0, "change_in_the_resistance_on_every_other_k_point_percent": -1.3}, "PBEsol": {"specific_resistance_fOhm_m2": 1.51, "conductance_per_fOhm_m2": 0.3614, "perfect_crystal's_ballistic_conductance_per_fOhm_m2": 0.796, "percent_of_channels_reflected": 54.6, "change_in_the_resistance_on_every_other_k_point_percent": -1.1}, "LAK": {"specific_resistance_fOhm_m2": 1.52, "conductance_per_fOhm_m2": 0.3649, "perfect_crystal's_ballistic_conductance_per_fOhm_m2": 0.818, "percent_of_channels_reflected": 55.4, "change_in_the_resistance_on_every_other_k_point_percent": -1.8}}, "range_across_methods_as_percent_of_their_mean": 0.5, "what_it_adds_to_a_via_of_10_by_10_nm_in_r²SCAN_ohm": 15.1}, "adhesion": {"the weakest cut": {"work_of_separation_J_m2": {"r²SCAN": 2.26, "PBEsol": 2.5, "RPBE": 1.54}, "O_atoms_on_each_half": {"lower": 3, "upper": 2}, "outer_layers_of_each_relaxed_half_ending_at_its_face": {"lower": "6 Mo + 3 Si / 3 Mo / 6 Mo + 3 Si / 3 O + 2 Mo", "upper": "6 Mo + 3 Si / 3 Mo / 6 Mo + 3 Si / 2 O + 1 Mo (over 0.7 Å)"}, "work_functions_of_the_parted_faces_in_r²SCAN_eV": {"lower half": 4.24, "upper half": 4.62}}}, "other_low_forms": [{"r²SCAN_energy_over_the_given_form_J_m2": 0.018, "r²SCAN_specific_resistance_fOhm_m2": 1.5}, {"r²SCAN_energy_over_the_given_form_J_m2": 0.024, "r²SCAN_specific_resistance_fOhm_m2": 1.41, "doubts": ["Some of these results are doubtful; see the notes after them."], "notes_on_the_results": {"doubts": ["In r²SCAN: a crystal's potential in the slab strays from its bulk's by over 0.15 eV somewhere, so the slab may be too short."]}}], "with_copper_for_comparison": {"Cu(111) | about 7.5 O atoms per nm² | Cu(111)": {"specific_resistance_fOhm_m2": {"r²SCAN": 1.27, "PBEsol": 1.19, "LAK": 1.32}, "work_of_separation_J_m2": {"r²SCAN": 1.55, "PBEsol": 1.49, "RPBE": 0.67}}}, "bonds_and_charges_in_r²SCAN": {"O": {"its_atoms": {"O": {"atoms": 5, "mean_bader_charge_e": -1.32}}, "their_neighbours": {"O-O": {"shortest_A": 2.37}, "O-Si": {"shortest_A": 1.73, "within_2.12_A": {"for_each_atom": 0.6, "mean_A": 1.74}}, "O-Mo": {"shortest_A": 2.01, "within_2.53_A": {"for_each_atom": 3.4, "mean_A": 2.06}}}, "the_leads'_atoms_within_its_range_of_heights": {"Mo": {"atoms": 2, "mean_bader_charge_e": 0.44}}, "the_leads'_atoms_that_it_touches_beyond_that_range": {"Mo": {"atoms": 10, "mean_bader_charge_e": 0.52}, "Si": {"atoms": 2, "mean_bader_charge_e": 0.58}}}, "the leads' deeper relaxed planes": {"lower Mo3Si": {"Mo": {"atoms": 14, "mean_bader_charge_e": 0.21}, "Si": {"atoms": 5, "mean_bader_charge_e": -0.59}}, "upper Mo3Si": {"Mo": {"atoms": 17, "mean_bader_charge_e": 0.21}, "Si": {"atoms": 6, "mean_bader_charge_e": -0.62}}}, "net_bader_charge_e_per_nm2": {"O": -9.2}}, "notes": ["From the bottom up, the repeat's layers of atoms around the O are 6 Mo + 3 Si / 3 Mo / 6 Mo + 3 Si / 4 O + 3 Mo / 6 Mo + 3 Si + 1 O / 3 Mo / 6 Mo + 3 Si / 3 Mo, with 1.3, 1.1, 1.5, 1.5, 1.2, 1.3 and 1.2 Å between their mean heights. The plane there that the fewest bonds between the leads' atoms cross has 44% as many as in the lower crystal, counting a bond as fading from 2.81 to 3.14 Å.", "In r²SCAN, PBEsol and LAK: a crystal's potential in the slab strays from its bulk's by over 0.15 eV somewhere, so the slab may be too short."], "structure": {"about": "The relaxed slab. Its first 24 atoms and its next 24 are perfect crystal, which the lower and the upper lead continue.", "cell_A": [[6.9069, 0.0, 0.0], [-3.4535, 10.3604, 0.0], [0.0, 0.0, 35.0]], "atoms_A": [["Mo", -2.59, 9.497, 10.163], ["Mo", 4.317, 2.59, 10.163], ["Mo", 0.863, 6.044, 10.163], ["Mo", -0.863, 7.77, 10.163], ["Mo", 6.044, 0.863, 10.163], ["Mo", 2.59, 4.317, 10.163], ["Si", 3.453, 0.0, 10.163], ["Si", 0.0, 3.453, 10.163], ["Si", 3.453, 6.907, 10.163], ["Mo", 1.727, 1.727, 8.942], ["Mo", -1.727, 5.18, 8.942], ["Mo", 1.727, 8.634, 8.942], ["Mo", -0.863, 9.497, 7.721], ["Mo", -0.863, 2.59, 7.721], ["Mo", 2.59, 6.044, 7.721], ["Mo", 4.317, 0.863, 7.721], ["Mo", 0.863, 4.317, 7.721], ["Mo", -2.59, 7.77, 7.721], ["Si", 0.0, 0.0, 7.721], ["Si", 3.453, 3.453, 7.721], ["Si", 0.0, 6.907, 7.721], ["Mo", 1.727, 1.727, 6.5], ["Mo", -1.727, 5.18, 6.5], ["Mo", 1.727, 8.634, 6.5], ["Mo", 5.194, 5.088, 24.103], ["Mo", 1.741, 8.541, 24.103], ["Mo", 1.741, 1.634, 24.103], ["Si", 0.014, 3.361, 25.324], ["Si", 3.468, 6.815, 25.324], ["Si", 0.014, 10.268, 25.324], ["Mo", 6.058, 0.771, 25.324], ["Mo", 2.604, 4.225, 25.324], ["Mo", -0.849, 7.678, 25.324], ["Mo", 4.331, 2.498, 25.324], ["Mo", 0.878, 5.951, 25.324], ["Mo", -2.576, 9.405, 25.324], ["Mo", 5.194, 5.088, 26.545], ["Mo", 1.741, 8.541, 26.545], ["Mo", 1.741, 1.634, 26.545], ["Si", 3.468, 3.361, 27.766], ["Si", 0.014, 6.815, 27.766], ["Si", 3.468, 10.268, 27.766], ["Mo", 0.878, 4.225, 27.766], ["Mo", 4.331, 7.678, 27.766], ["Mo", 4.331, 0.771, 27.766], ["Mo", 6.058, 2.498, 27.766], ["Mo", 2.604, 5.951, 27.766], ["Mo", -0.849, 9.405, 27.766], ["Mo", 1.723, 1.661, 16.506], ["Mo", 5.123, 4.925, 16.566], ["Mo", 1.721, 8.886, 16.401], ["Mo", -2.6, 9.537, 14.938], ["Mo", 4.32, 2.56, 15.247], ["Mo", 0.836, 5.961, 14.892], ["Mo", -0.842, 7.835, 14.871], ["Mo", 6.065, 0.88, 15.216], ["Mo", 2.583, 4.226, 14.943], ["Si", 3.486, 0.046, 15.122], ["Si", -0.052, 3.369, 15.137], ["Si", 3.42, 6.896, 14.87], ["Mo", 1.733, 1.73, 13.926], ["Mo", 5.139, 5.136, 13.892], ["Mo", 1.746, 8.648, 13.906], ["Mo", -0.856, 9.526, 12.576], ["Mo", -0.859, 2.586, 12.655], ["Mo", 2.592, 6.031, 12.541], ["Mo", 4.326, 0.859, 12.661], ["Mo", 0.857, 4.304, 12.595], ["Mo", -2.586, 7.791, 12.562], ["Si", 6.888, 0.028, 12.596], ["Si", 3.47, 3.417, 12.597], ["Si", 0.002, 6.904, 12.562], ["Mo", 1.729, 1.73, 11.44], ["Mo", 5.176, 5.17, 11.434], ["Mo", 1.727, 8.639, 11.425], ["Si", 3.472, 3.254, 17.909], ["Si", -0.141, 6.743, 18.148], ["Si", 6.857, -0.004, 17.908], ["Mo", 0.889, 4.13, 18.117], ["Mo", 4.284, 7.814, 18.151], ["Mo", 4.314, 0.801, 17.775], ["Mo", 6.038, 2.493, 17.793], ["Mo", 2.711, 5.745, 18.167], ["Mo", -0.887, 9.517, 18.107], ["Mo", 5.212, 5.006, 19.174], ["Mo", 1.734, 8.648, 19.17], ["Mo", 1.718, 1.631, 19.123], ["Si", 0.005, 3.328, 20.452], ["Si", 3.474, 6.809, 20.476], ["Si", 0.031, 10.302, 20.435], ["Mo", 6.053, 0.786, 20.39], ["Mo", 2.615, 4.19, 20.481], ["Mo", -0.845, 7.696, 20.469], ["Mo", 4.334, 2.492, 20.405], ["Mo", 0.878, 5.927, 20.51], ["Mo", -2.593, 9.434, 20.482], ["Mo", 5.203, 5.084, 21.631], ["Mo", 1.74, 8.555, 21.617], ["Mo", 1.742, 1.63, 21.611], ["Si", 3.473, 3.352, 22.903], ["Si", 0.011, 6.819, 22.916], ["Si", 3.463, 10.278, 22.901], ["Mo", 0.874, 4.213, 22.882], ["Mo", 4.321, 7.683, 22.88], ["Mo", 4.327, 0.773, 22.871], ["Mo", 6.061, 2.496, 22.874], ["Mo", 2.612, 5.947, 22.887], ["Mo", -0.842, 9.412, 22.871], ["O", 3.737, 6.579, 16.559], ["O", 1.695, 5.103, 16.536], ["O", -0.47, 6.51, 16.447], ["O", 1.423, 7.282, 17.643], ["O", -1.732, 8.636, 16.513]]}, "run_times": ["r²SCAN relaxation of a bulk crystal, in our DFT code (8 atoms): 14 s on 16 vCPUs (Intel Xeon).", "r²SCAN relaxation of the bulk crystals on their common plane lattice, in our DFT code (8 atoms): 22 s on 16 vCPUs (Intel Xeon).", "search for the stack's forms with the learned potentials PET-MAD-XS and PET-MAD, 4 runs (113 atoms): 2,120 to 2,912 s each on 16 vCPUs (AMD EPYC).", "r²SCAN relaxation of the stack, in our DFT code, 13 runs (113 to 117 atoms): 648 to 2,193 s each on 16 vCPUs (AMD EPYC, Intel Xeon).", "r²SCAN single point of a strained bulk crystal, in our DFT code (8 atoms): 37 s on 16 vCPUs (Intel Xeon).", "r²SCAN single point, in our DFT code, 3 runs (113 atoms): 85 to 90 s each on one H100.", "search for the weakest cut with the learned potentials PET-MAD-XS and PET-MAD, 2 runs (113 atoms): 368 to 498 s each on 16 vCPUs (Intel Xeon).", "r²SCAN relaxation of one of the parted halves, in our DFT code, 10 runs (50 to 63 atoms): 100 to 583 s each on 16 vCPUs (AMD EPYC, Intel Xeon).", "r²SCAN single point, in our DFT code, 2 runs (53 to 60 atoms): 1,124 to 1,938 s each on 16 vCPUs (AMD EPYC, Intel Xeon).", "PBEsol relaxation of a bulk crystal, in our DFT code (8 atoms): 32 s on 16 vCPUs (Intel Xeon).", "PBEsol single point, in our DFT code, 2 runs (53 to 60 atoms): 645 to 862 s each on 16 vCPUs (Intel Xeon).", "RPBE relaxation of a bulk crystal, in our DFT code (8 atoms): 44 s on 16 vCPUs (Intel Xeon).", "RPBE single point, in our DFT code, 2 runs (53 to 60 atoms): 306 to 482 s each on 16 vCPUs (AMD EPYC).", "PBEsol single point, in our DFT code (113 atoms): 39 s on one H100.", "RPBE single point, in our DFT code (113 atoms): 42 s on one H100.", "r²SCAN transmission in our DFT code, 3 runs (245 atoms): 124 to 161 s each on one H100.", "PBEsol transmission in our DFT code (245 atoms): 109 s on one H100.", "LAK transmission in our DFT code (245 atoms): 133 s on one H100."]}